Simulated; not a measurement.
{"formula": "HfZrNi2Cu2Al2", "space_group": "P-4m2", "property": "electric field gradients and quadrupole couplings", "method": {"name": "r²SCAN", "program": "our DFT code", "known_error": "In our tests on 74 crystals, 83 quadrupole couplings of various elements lay typically 10% from the measured ones, and within 25% four times in five, though small ones can be far off."}, "notes": ["The gradients are for atoms at rest. Vzz is the tensor's principal value of largest size. A coupling is the size of eQVzz/h, for the isotope's tabulated quadrupole moment Q (Stone, IAEA, INDC(NDS)-0833, 2021). A site's number counts its element's sites in the structure's order.", "Spin–orbit coupling is left out, which can move the gradients at and beside Hf. In our tests it moved some heavy elements' by next to nothing, and Bi's in Bi₂Se₃ by over half.", "The gradient at Ni is less sure than the known error says. In our repeats of gradients over 0.3 × 10²¹ V/m² that passed our other checks, our DFT code's and VASP's sizes differed by over a quarter at 17 of 48 sites of Ni and 12 of 44 of Ir, against 4% of all others."], "caution": "Some of these results are doubtful; see the notes after them.", "structure": {"cell": {"a": 4.324, "c": 6.124}, "sites": [["Hf", "1a", 0, 0, 0], ["Zr", "1c", 0.5, 0.5, 0.5], ["Ni", "2g", 0, 0.5, 0.2465], ["Cu", "2g", 0, 0.5, 0.7545], ["Al", "1b", 0.5, 0.5, 0], ["Al", "1d", 0, 0, 0.5]], "relaxed_in": "r²SCAN", "starting_structure": "a calculated one from the Open Quantum Materials Database"}, "values": {"sites": {"Hf": {"Vzz_1e21_V_per_m2": 1.28, "asymmetry": 0.0, "isotope": "177Hf", "quadrupole_coupling_size_MHz": 104, "highest_NQR_line_MHz": 22.4}, "Zr": {"Vzz_1e21_V_per_m2": -0.39, "asymmetry": 0.0, "isotope": "91Zr", "quadrupole_coupling_size_MHz": 1.64, "highest_NQR_line_MHz": 0.493}, "Ni": {"Vzz_1e21_V_per_m2": 0.11, "asymmetry": 0.7, "isotope": "61Ni", "quadrupole_coupling_size_MHz": 0.431, "highest_NQR_line_MHz": 0.233}, "Cu": {"Vzz_1e21_V_per_m2": 0.31, "asymmetry": 0.89, "Vzz_axis": "at right angles to c", "isotope": "63Cu", "quadrupole_coupling_size_MHz": 1.67, "highest_NQR_line_MHz": 0.94}, "Al1": {"Vzz_1e21_V_per_m2": -0.13, "asymmetry": 0.0, "isotope": "27Al", "quadrupole_coupling_size_MHz": 0.474, "highest_NQR_line_MHz": 0.142}, "Al2": {"Vzz_1e21_V_per_m2": 0.17, "asymmetry": 0.0, "isotope": "27Al", "quadrupole_coupling_size_MHz": 0.592, "highest_NQR_line_MHz": 0.177}}}, "ground_state": {"method": "r²SCAN", "program": "our DFT code", "energy_above_hull_meV_per_atom": 18, "magnetic_order": "none"}, "notes_on_the_results": {"notes": ["At Cu, a coarser mesh of k-points changes the gradient by 14%.", "By Löwdin's projections, Cu's d orbitals hold 9.67 electrons, and dxy + dx²−y² − (dxz + dyz)/2 − dz² is +0.01, with z along the axis of Vzz. These counts move charge from anions to cations, so they compare only between sites with like neighbours, and to about 0.03 electron. A positive imbalance makes Vzz more positive, but uneven p orbitals, which aren't counted, often outweigh it.", "At Hf, Zr, Ni, Al1 and Al2, a coarser mesh of k-points may change the gradient by up to a quarter, or by 0.04 × 10²¹ V/m² where it is small.", "Where the asymmetry is near 1, Vzz's sign and axis say little."]}, "run_times": {"this_property": ["Our DFT code, r²SCAN single point with electric field gradients (8 atoms, 3,528 k-points): 32 s on 16 vCPUs (AMD EPYC).", "Our DFT code, r²SCAN single point with electric field gradients (8 atoms, 1,694 k-points): 50 s on 4 vCPUs (AMD EPYC).", "Our DFT code, r²SCAN single point (8 atoms, 768 k-points): 38 s on 4 vCPUs (AMD EPYC).", "Together these used 14 vCPU-minutes."]}}